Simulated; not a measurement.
{"formula": "FeZnGe4", "space_group": "I4/mcm", "property": "magnetocrystalline anisotropy and orbital moments", "method": {"name": "r²SCAN with spin–orbit coupling, in the projected form, by second variation, summed by tetrahedra", "program": "dft", "known_error": "On 20 ferromagnetic metals in our tests, given their measured structures and orders, it had the measured easy direction for 16 and the anisotropy constant within a factor of two for 10, but another order can reverse its sign. r²SCAN has no unique form for spins that can tilt. On 60 random magnets with small cells, in the DFT code but with smearing, older PAW data and coarser k-meshes, the spin–orbit part in its multicollinear form, which we trust less, differed from the projected form's by a median of 21%, and had the other sign for 6. In the projected form, second variation came within 10% of self-consistent runs for 56 of the 58 of those that had both."}, "notes": ["In the calculated order, spins are opposed in all of the Fe–Fe pairs at 4.30 Å and in none at 5.02 Å. The real crystal's pattern can be another.", "The anisotropy is for 0 K, and includes the dipolar energy. We haven't tested the orbital moments against measurements.", "The remaining notes are on the crystal's structure and ground state.", "r²SCAN puts the magnetic metals Cr, Fe and Co too low in energy beside many of their compounds, so one that has been made can seem unstable, most of all where that element is among its competing phases.", "r²SCAN can give a metal moments that are too large, or that the real one lacks, and can choose the wrong order."], "structure": {"cell": {"a": 6.084, "c": 10.035}, "sites": [["Fe", "4a", 0, 0, 0.25], ["Zn", "4c", 0, 0, 0], ["Ge", "16l", 0.1509, 0.6509, 0.1404]], "relaxed_in": "r²SCAN", "starting_structure": "a calculated one from the Alexandria database"}, "values": {"anisotropy_constant_MJ_per_m3": 0.17, "anisotropy_energy_meV_per_magnetic_atom": 0.098, "easy_axis": "c", "direction_is_clear_of_the_k_point_error": true, "orbital_moments_μB": {"spins along c": {"Fe": 0.034}, "spins along a": {"Fe": 0.035}}}, "ground_state": {"method": "r²SCAN", "program": "dft", "energy_above_hull_meV_per_atom": 191, "magnetic_order": "antiferromagnetic"}, "notes_on_the_results": {"notes": ["Spin–orbit coupling is added to the collinear state by second variation. In r²SCAN the spin moments within atomic spheres are Fe ±1.21 μB.", "The easy axis is c. Spins at right angles to it, along a, cost 0.098 meV per magnetic atom more, so K = 0.169 MJ/m³, to within about 0.006 from the k-points and how they are summed.", "In meV per magnetic atom, the energy along a less that along c is made of +0.088 from spin–orbit coupling in second variation with smearing, +0.007 from removing the smearing and +0.002 from the dipolar fields between the atoms (without a sample's shape). Half the change in each element's spin–orbit energy is Fe +0.027, Zn +0.004, Ge +0.055. That splits what two elements cause together equally between them, and would add up to the first part if second order were exact.", "Orbital moments are means over a site's atoms, projected on orthogonalised (Löwdin) atomic orbitals, in second variation, and positive where parallel to the atom's spin.", "The dipolar part is summed over the spin density of the run without spin–orbit coupling. It leaves out each atom's field on itself, taking an atom to be all the points that lie nearest to it.", "In its projected form, r²SCAN sees the spin density only along the direction that is being tested, so a tilt of the spins away from that direction has no exchange field.", "The finest k-mesh has 864 points. The directions' energies are summed on it by tetrahedra, which have no smearing but converge more slowly with the k-mesh. The density, the spin and orbital moments and the elements' shares have a Gaussian smearing of 0.1 eV. The PAW data and the cutoff, of 561 eV, are the defaults of the DFT code."]}, "run_times": {"this_property": ["r²SCAN single point (24 atoms, 108 k-points, spin-polarised): 45 s on 8 vCPUs (Intel Xeon).", "NumPy and SciPy, dipolar sum over the spin density: 11 s on 8 vCPUs (Intel Xeon).", "r²SCAN single point with force-theorem magnetic anisotropy, continued from the converged state (24 atoms, 108 k-points, 864-point k-mesh for the non-self-consistent bands, spin-polarised): 7.0 min on 8 vCPUs (Intel Xeon).", "Together these used 63 vCPU-minutes."]}}